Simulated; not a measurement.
{"formula": "ScNiIn2", "space_group": "I4/mmm", "property": "relaxed structure and formation energy", "method": {"name": "r²SCAN", "program": "dft", "known_error": "On alloys and other crystals with few anions or none in our tests, it missed measured formation enthalpies by 0.05 eV per atom and volumes by 1.5% on average. Its competing phases and elements may have used any of our builds. Put on one zero, their energies agreed within 0.13 meV per atom in nine of ten, but about one magnetic run in fifty ended in another state."}, "notes": ["A learned potential took the relaxation's first steps, and DFT finished it. No distortion of lower symmetry was looked for, except any that an order of spins or orbitals brings, so the crystal may be unstable against one.", "The hull is built from a list of measured and predicted phases of these elements, in the same method. Most of those were relaxed by a learned potential and then loosely by DFT, which in a few left the potential's cell as it was.", "In our tests the cohesive energies of 22 transition metals missed by 0.4 eV per atom on average, and a compound carries its elements' errors in proportion.", "The states at the Fermi level are averaged over about 0.1 eV.", "A label such as In1 counts that element's sites, in the structure's order.", "The formation energy is relative to hcp Sc (ferromagnetic in r²SCAN, unlike the real metal; the moments lower that metal by about 40 meV per Sc atom), ferromagnetic fcc Ni and tetragonal In."], "values": {"formation_energy_eV_per_atom": -0.414, "energy_above_hull_meV_per_atom": 46, "cohesive_energy_eV_per_atom": 3.78, "band_gap_eV": 0.0, "states_at_fermi_level_per_eV_per_atom": 0.66, "unenhanced_sommerfeld_coefficient_mJ_per_K2_per_mol_of_atoms": 1.56, "density_g_per_cm3": 7.31, "volume_Å3_per_atom": 18.92, "magnetic_order": "none", "dimensions_of_bonding": 3, "is_polar": false, "nearest_neighbours_Å": {"Ni–In": 2.65, "Sc–Ni": 2.76, "In–In": 3.11}, "neighbours": {"Sc": "4 Ni at 2.76 Å and 9 In (4 at 3.12, 1 at 3.13 and 4 at 3.14 Å)", "Ni": "4 In at 2.65 Å, 4 Sc at 2.76 Å and 4 Ni at 3.11 Å", "In1": "8 In (4 at 3.11 and 4 at 3.28 Å) and 4 Sc at 3.14 Å [cuboctahedron]", "In2": "4 Ni at 2.65 Å, 5 Sc (4 at 3.12 and 1 at 3.13 Å) and 4 In at 3.28 Å"}, "lowest_mixture_of_other_formulas": [{"formula": "Sc3Ni2In4", "space_group": "P-6", "share_of_atoms": 0.716, "formation_energy_eV_per_atom": -0.542, "structure_is_from": "our own calculations"}, {"formula": "Ni2In3", "space_group": "P-3m1", "share_of_atoms": 0.171, "formation_energy_eV_per_atom": -0.223, "structure_is_from": "the Materials Project"}, {"formula": "ScNi2In7", "space_group": "I4/mmm", "share_of_atoms": 0.114, "formation_energy_eV_per_atom": -0.297, "structure_is_from": "our own calculations"}], "energy_above_that_mixture_meV_per_atom": 46}, "structure": {"cell": {"a": 4.401, "c": 15.624}, "sites": [["Sc", "4e", 0, 0, 0.1435], ["Ni", "4d", 0, 0.5, 0.25], ["In", "4c", 0, 0.5, 0], ["In", "4e", 0, 0, 0.3439]], "relaxed_in": "r²SCAN", "before_relaxation": {"source": "a calculated one from the Alexandria database", "space_group": "I4/mmm", "cell": {"a": 4.471, "c": 15.581}, "sites": [["Sc", "4e", 0, 0, 0.1438], ["Ni", "4d", 0, 0.5, 0.25], ["In", "4c", 0, 0.5, 0], ["In", "4e", 0, 0, 0.3445]]}}, "notes_on_the_results": {"notes": ["Another structure of this formula, one built by analogy with a form of YNiIn₂, in space group Cmcm, lies 32 meV per atom below the crystal. That structure has a formation energy of −0.446 eV per atom and 19.0 Å³ per atom, and is listed with 8 atoms in its primitive cell. On its own mesh of k-points, that structure's gap is zero in r²SCAN.", "No lower state came from starting with parallel or opposed spins."]}, "run_times": {"relaxation_and_ground_state": ["The learned potential PET-OMat, first guess at the structure, which DFT may not use (8 atoms): 9 s on 4 vCPUs (AMD EPYC).", "r²SCAN single point, 11 runs: from 6 s (8 atoms, 243 k-points, light settings) to 46 s (16 atoms, 128 k-points, spin-polarised, light settings) on 4 vCPUs (AMD EPYC), summing to 2.5 min.", "r²SCAN single point, 2 runs (16 atoms, spin-polarised, light settings): 12 s (128 k-points) and 20 s (144 k-points) on 16 vCPUs (AMD EPYC).", "r²SCAN relaxation (8 atoms, 243 k-points, 5 steps): 10 s on 4 vCPUs (AMD EPYC).", "r²SCAN relaxation (8 atoms, 576 k-points, 5 steps): 10 s on 16 vCPUs (AMD EPYC).", "r²SCAN single point with band energies (8 atoms, 400 k-points, bands at 172 k-points): 9 s on 16 vCPUs (AMD EPYC).", "Together these used 25 vCPU-minutes."]}}